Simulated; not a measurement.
{"formula": "PdAg2F", "space_group": "P4/mmm", "property": "electric field gradients and quadrupole couplings", "method": {"name": "r²SCAN", "program": "dft", "known_error": "In our tests on 74 crystals, 83 quadrupole couplings of various elements lay typically 10% from the measured ones, and within 25% four times in five, though small ones can be far off."}, "notes": ["The gradients are for atoms at rest. Vzz is the tensor's principal value of largest size."], "caution": "Some of these results are doubtful; see the notes after them.", "structure": {"cell": {"a": 2.83, "c": 7.286}, "sites": [["Pd", "1a", 0, 0, 0], ["Ag", "2h", 0.5, 0.5, 0.2757], ["F", "1b", 0, 0, 0.5]], "relaxed_in": "r²SCAN", "starting_structure": "a calculated one from the Alexandria database"}, "values": {"sites": {"Pd": {"Vzz_1e21_V_per_m2": null}, "Ag": {"Vzz_1e21_V_per_m2": -2.66, "asymmetry": 0.0, "Vzz_axis": "along c"}, "F": {"Vzz_1e21_V_per_m2": 2.56, "asymmetry": 0.0}}}, "ground_state": {"method": "r²SCAN", "program": "dft", "energy_above_hull_meV_per_atom": 41, "magnetic_order": "none"}, "notes_on_the_results": {"notes": ["In 10²¹ V/m², Vzz comes out as −2.95 (asymmetry 0.00) at Pd. That isn't given as a value, since it's what is left of large parts that cancel, on which our codes have disagreed.", "By Löwdin's projections, Ag's d orbitals hold 9.88 electrons, and dxy + dx²−y² − (dxz + dyz)/2 − dz² is 0.00, with z along the axis of Vzz. These counts move charge from anions to cations, so they compare only between sites with like neighbours, and to about 0.03 electron. A positive imbalance makes Vzz more positive, but uneven p orbitals, which aren't counted, often outweigh it.", "At F, a coarser mesh of k-points may change the gradient by up to a quarter, or by 0.04 × 10²¹ V/m² where it is small."]}, "run_times": {"this_property": ["r²SCAN single point with electric field gradients (4 atoms, 17,248 k-points): 9 s on 16 vCPUs (AMD EPYC).", "r²SCAN single point with electric field gradients (4 atoms, 6,400 k-points): 27 s on 4 vCPUs (Intel Xeon).", "r²SCAN single point (4 atoms, 3,468 k-points): 25 s on 4 vCPUs (Intel Xeon).", "Together these used 5.9 vCPU-minutes."]}}